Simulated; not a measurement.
{"formula": "Au2GaAl", "space_group": "P2_1/c", "property": "electric field gradients and quadrupole couplings", "method": {"name": "r²SCAN", "program": "dft", "known_error": "These runs use's own PAW data, which differ from the ground state's."}, "notes": ["The gradients are for atoms at rest. Vzz is the tensor's principal value of largest size. A coupling is the size of eQVzz/h, for the isotope's tabulated quadrupole moment Q (Stone, IAEA, INDC(NDS)-0833, 2021). A site's number counts its element's sites in the structure's order.", "Spin–orbit coupling is left out, which can move the gradients at and beside Au. In our tests it moved some heavy elements' by next to nothing, and Bi's in Bi₂Se₃ by over half."], "caution": "Some of these results are doubtful; see the notes after them.", "structure": {"cell": {"a": 7.601, "b": 6.697, "c": 6.092, "beta": 104.62}, "sites": [["Au", "4e", 0.1112, 0.1984, 0.0214], ["Au", "4e", 0.3164, 0.6874, 0.6091], ["Ga", "4e", 0.359, 0.0533, 0.7826], ["Al", "4e", 0.1171, 0.5521, 0.8544]], "relaxed_in": "r²SCAN", "starting_structure": "a calculated one from the Alexandria database"}, "values": {"sites": {"Au1": {"Vzz_1e21_V_per_m2": -11.0, "asymmetry": 0.17, "Vzz_axis": "at 20° to its shortest bond (to Al)", "isotope": "197Au", "quadrupole_coupling_size_MHz": 146, "highest_NQR_line_MHz": 73.4}, "Au2": {"Vzz_1e21_V_per_m2": -10.5, "asymmetry": 0.63, "Vzz_axis": "at 50° to its shortest bond (to Ga)", "isotope": "197Au", "quadrupole_coupling_size_MHz": 139, "highest_NQR_line_MHz": 73.7}, "Ga": {"Vzz_1e21_V_per_m2": -2.75, "asymmetry": 0.99, "isotope": "69Ga", "quadrupole_coupling_size_MHz": 11.4, "highest_NQR_line_MHz": 6.54}, "Al": {"Vzz_1e21_V_per_m2": 1.92, "asymmetry": 0.32, "isotope": "27Al", "quadrupole_coupling_size_MHz": 6.79, "highest_NQR_line_MHz": 2.0}}}, "ground_state": {"method": "r²SCAN", "program": "dft", "energy_above_hull_meV_per_atom": 60, "magnetic_order": "none"}, "notes_on_the_results": {"notes": ["By Löwdin's projections in the DFT code, Au1's d orbitals hold 9.58 electrons, and dxy + dx²−y² − (dxz + dyz)/2 − dz² is +0.03, with z along the axis of Vzz; Au2's d orbitals hold 9.59 electrons, and dxy + dx²−y² − (dxz + dyz)/2 − dz² is +0.03, with z along the axis of Vzz. These counts move charge from anions to cations, so they compare only between sites with like neighbours, and to about 0.03 electron. A positive imbalance makes Vzz more positive, but uneven p orbitals, which aren't counted, often outweigh it.", "The gradient at Au1 and Au2 is less sure than the known error says. Those of linear gold(I) were 11 to 38% too small, and those of square-planar gold(III) up to 1.9 mm/s off, most of all where the measured one is near zero.", "At Ga and Al, a coarser mesh of k-points may change the gradient by up to a quarter, or by 0.04 × 10²¹ V/m² where it is small.", "Where the asymmetry is near 1, Vzz's sign and axis say little."]}, "run_times": {"this_property": ["r²SCAN single point with electric field gradients (16 atoms, 630 k-points): 1.9 min on 16 vCPUs (Intel Xeon).", "r²SCAN single point with electric field gradients on a coarser k-mesh as a check (16 atoms, 300 k-points): 70 s on 4 vCPUs (Intel Xeon).", "r²SCAN single point (16 atoms, 300 k-points): 37 s on 16 vCPUs (Intel Xeon).", "Together these used 45 vCPU-minutes."]}}